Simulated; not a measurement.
{"formula": "CrUMoO6", "space_group": "P-31c", "property": "relaxed structure and formation energy", "method": {"name": "r²SCAN+U (U = 1 eV on Cr, 1 eV on uranium and 2.7 eV on Mo)", "program": "dft", "known_error": "On oxides and halides of Ce and uranium in our tests, it missed measured formation enthalpies by 0.04 eV per atom on average."}, "notes": ["A learned potential took the relaxation's first steps, and DFT finished it. No distortion of lower symmetry was looked for, except any that an order of spins or orbitals brings, so the crystal may be unstable against one.", "The values with spin–orbit coupling rest on a further run, with no atom moved and the spins started along c. All the others leave it out.", "The hull is built from a list of measured and predicted phases of these elements, in the same method. Most of those were relaxed by a learned potential and then loosely by DFT, which in a few left the potential's cell as it was.", "The energies of the metals with a U, and of O₂, F₂ and Cl₂, each have a shift that is fitted to measured formation enthalpies.", "Through its 6 O, Cr shares edges with 3 U, and corners with 6 Mo. Through its 6 O, U shares edges with 3 Cr, and corners with 6 Mo. Through its 6 O, Mo shares corners with 6 Cr and 6 U.", "Our list of phases has no other structure of this formula, so none was compared.", "Uranium has no stable isotope, so this crystal is radioactive.", "The formation energy isn't corrected for spin–orbit coupling.", "The gap in r²SCAN+U may be too narrow, but a U on Mo or W can also open a gap in a crystal that is really a metal.", "r²SCAN+U can choose the wrong magnetic order, or give one to a crystal that really has none."], "structure": {"cell": {"a": 5.271, "c": 8.968}, "sites": [["Cr", "2c", "1/3", "2/3", 0.25], ["U", "2d", "2/3", "1/3", 0.25], ["Mo", "2b", 0, 0, 0], ["O", "12i", 0.0146, 0.3472, 0.1313]], "relaxed_in": "r²SCAN+U (U = 1 eV on Cr, 1 eV on uranium and 2.7 eV on Mo)", "before_relaxation": {"source": "a calculated one from the Alexandria database", "space_group": "P-31c", "cell": {"a": 5.331, "c": 9.172}, "sites": [["Cr", "2c", "1/3", "2/3", 0.25], ["U", "2d", "2/3", "1/3", 0.25], ["Mo", "2b", 0, 0, 0], ["O", "12i", 0.0097, 0.3455, 0.1323]]}}, "values": {"formation_energy_eV_per_atom": -2.584, "energy_above_hull_meV_per_atom": 133, "band_gap_eV": 1.17, "gap_is_direct": false, "least_direct_gap_eV": 1.22, "density_g_per_cm3": 7.42, "volume_Å3_per_atom": 11.99, "magnetic_order": "ferromagnetic", "kind_of_order_is_decided_in_this_method": true, "net_moment_μB_per_formula_unit": 6.0, "band_gap_with_spin_orbit_eV": 1.08, "dimensions_of_bonding": 3, "is_polar": false, "nearest_neighbours_Å": {"Cr–O": 1.99, "U–O": 2.09, "Mo–O": 2.14}, "neighbours": {"Cr": "6 O at 1.99 Å [CrO₆ octahedron, angles 86 to 94°]", "U": "6 O at 2.09 Å [UO₆ octahedron, angles 81 to 96°]", "Mo": "6 O at 2.14 Å [MoO₆ octahedron]", "O": "1 Cr at 1.99 Å, 1 U at 2.09 Å and 1 Mo at 2.14 Å"}, "shortest_distances_of_other_pairs_Å": {"Cr–U": 3.04, "Cr–Mo": 3.78, "U–Mo": 3.78}, "lowest_mixture_of_other_formulas": [{"formula": "CrUO4", "space_group": "Pbcn", "share_of_atoms": 0.667, "formation_energy_eV_per_atom": -3.049, "structure_is_from": "the Materials Project"}, {"formula": "MoO2", "space_group": "P4_2/mnm", "share_of_atoms": 0.333, "formation_energy_eV_per_atom": -2.052, "structure_is_from": "the Materials Project"}], "energy_above_that_mixture_meV_per_atom": 133}, "notes_on_the_results": {"notes": ["The formation energy is relative to Cr's fitted energy, uranium's fitted energy, Mo's fitted energy and O₂'s fitted energy.", "Occupations of the d and f shells' natural orbitals, out of 1 for each spin, with U = 1 eV on Cr and 2.7 eV on Mo and 1 eV on uranium: Cr, majority 0.96 × 3, 0.33 × 2 and minority 0.24 × 2, 0.09 × 2, 0.08; U, majority 0.32 × 3, 0.17 × 2, 0.13, 0.02 and minority 0.27, 0.24 × 2, 0.11 × 3, 0.01; Mo, majority 0.96 × 3, 0.30 × 2 and minority 0.24 × 2, 0.09, 0.08 × 2. These 5f orbitals are found without spin–orbit coupling, which would mix them, so the real states are combinations of them.", "The band gap is indirect, from a point near k = (0.34, 0.32, 0.47) to Γ. Both edges of the gap belong to the majority spin. The least direct gap within one spin lies at a point near k = (0.34, 0.32, 0.47). Here k is in the reciprocal axes of the conventional cell."]}, "run_times": {"relaxation_and_ground_state": ["The learned potential PET-OMat, first guess at the structure, which DFT may not use (18 atoms): 7 s on 4 vCPUs (AMD EPYC).", "r²SCAN+U single point, 7 runs (18 atoms, 48 k-points): from 24 s (spin-polarised, light settings) to 47 s (spin-polarised) on 4 vCPUs (Intel Xeon), summing to 4.1 min.", "r²SCAN+U single point, 8 runs (spin-polarised): from 23 s (18 atoms, 245 k-points) to 5.4 min (72 atoms, 48 k-points) on 16 vCPUs (Intel Xeon), summing to 9.4 min.", "r²SCAN+U relaxation, 2 runs (48 k-points, spin-polarised, 5 steps): 57 s (18 atoms) and 17 min (72 atoms) on 16 vCPUs (Intel Xeon).", "r²SCAN+U single point with band energies, 3 runs (18 atoms, 192 k-points, spin-polarised): from 29 s (bands at 42 k-points) to 47 s (bands at 52 k-points) on 16 vCPUs (Intel Xeon), summing to 1.8 min.", "r²SCAN+U single point with band energies (18 atoms, 48 k-points, bands at 15 k-points, spin-polarised): 47 s on 4 vCPUs (Intel Xeon).", "r²SCAN+U+SOC single point with band energies (18 atoms, 48 k-points, bands at 15 k-points): 2.0 min on 16 vCPUs (Intel Xeon).", "Together these used 8.6 vCPU-hours."]}}